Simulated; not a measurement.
{"formula": "Zr2TaC2", "space_group": "C2/c", "property": "orbital make-up of the electronic states", "method": {"name": "r²SCAN, with Löwdin's projections of the states", "program": "our DFT code", "known_error": "In our tests on 61 crystals, our DFT code and VASP agreed within 0.05 eV on a centre and 1 point on a share nine times in ten, but another choice of orbitals often changes a share by 10 to 60% of itself, and typically moves a centre by 0.1 eV, or by 0.3 for an early metal's d and 0.7 for a metal's p."}, "notes": ["Our DFT code projects the states on free atoms' orbitals, made orthogonal by Löwdin's method, and our own script averages over energy, so counts and shares are approximate.", "A shell's centre is the mean energy of the middle 80% of its filled states, over all its element's atoms, and its marks are the means around their 10% and 90% points. Its count includes its share of the bonds, so a formally empty shell has one too.", "Energies are from the Fermi level, and states are counted down to −17 eV. A shell may have gaps between its marks, so its centre is a mean and needn't be a level. Weight in a distant band can pull a mark far out, and the centre too.", "Densities of states are of both spins, and are converged to about 5%, except beside narrow peaks and in dips. Those at the Fermi level are averaged over about 0.1 eV, so beside a steep edge they take in its tail.", "The rest of the states lies in shells that aren't named, such as most elements' outer s, or in no orbital, as between the atoms. Most metals' empty p shells aren't projected on, so their neighbours' counts and shares take in part of that weight.", "These states are calculated without spin–orbit coupling, which would split Ta 5d."], "structure": {"cell": {"a": 5.589, "b": 9.951, "c": 5.581, "beta": 107.77}, "sites": [["Zr", "4e", 0, 0.0766, 0.25], ["Zr", "4e", 0, 0.7542, 0.25], ["Ta", "4e", 0, 0.4403, 0.25], ["C", "8f", 0.2377, 0.4188, 0.0005]], "relaxed_in": "r²SCAN", "starting_structure": "a calculated one from the Alexandria database"}, "values": {"filled_shells": {"Zr 4d": {"electrons_per_atom": 2.9, "centre_eV": -2.6, "lower_mark_eV": null, "upper_mark_eV": -0.5}, "Ta 5d": {"electrons_per_atom": 3.7, "centre_eV": null, "lower_mark_eV": null, "upper_mark_eV": -0.7}, "C 2p": {"electrons_per_atom": 3.3, "centre_eV": -3.65, "lower_mark_eV": -5.3, "upper_mark_eV": -2.2}}, "states_at_the_fermi_level_per_eV_per_atom": 0.32, "mean_states_per_eV_per_atom_in_ranges_from_the_fermi_level": {"−1.5 to 0 eV": 0.5, "−0.3 to 0 eV": 0.38, "0 to 0.3 eV": 0.32, "0 to 1.5 eV": 0.39}, "shares_at_the_fermi_level_percent": {"Zr 4d": 56, "Ta 5d": 29, "C 2p": 11, "the rest": 4}, "states_at_the_fermi_level_per_eV_per_atom_of_its_element": {"Zr 4d": 0.45, "Ta 5d": 0.47, "C 2p": 0.091}}, "ground_state": {"method": "r²SCAN", "program": "our DFT code", "energy_above_hull_meV_per_atom": 48, "magnetic_order": "none"}, "notes_on_the_results": {"notes": ["Part of Ta 5d lies far down, among the s bands, which pull its lower mark down to −8.5 eV, and can pull its centre too, which comes out at −3.21 eV, so neither is given as a value.", "Part of Zr 4d lies far down, among the s bands, which pull its lower mark down to −7.7 eV, so that isn't given as a value.", "Within 1.5 eV of the Fermi level the density of states, per eV and atom and averaged over about 0.1 eV, is highest (0.69) at −1.20 eV. It stays above half of that from −1.78 to −0.08 eV. Within 1.5 eV of the Fermi level it is lowest (0.31) at +0.10 eV."]}, "run_times": {"this_property": ["Our DFT code, r²SCAN single point with density of states (10 atoms, 448 k-points, 2,548-point k-mesh for the density of states): 28 s on 16 vCPUs (AMD EPYC)."]}}